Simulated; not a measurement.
{"subject": "4H-SiC with Se on 6.25% of the Si sites (3.0×10²¹ cm⁻³)", "series": ["Dopants on 6.25% of the Si sites of 4H-SiC (3.0×10²¹ cm⁻³)", "Se on Si in 4H-SiC"], "host": {"name": "4H-SiC", "space_group": "P6_3mc", "conventional_vectors_ang": {"a": [1.539, -2.665, 0.0], "b": [-3.078, 0.0, 0.0], "c": [0.0, 0.0, -10.077]}, "about": "Its lattice was relaxed beforehand in our DFT code, with r²SCAN.", "conduction_edge_at": "M", "valence_edge_at": "Γ"}, "cell": {"about": "One neutral dopant in a periodic cell with the undoped lattice, so the dopants form an ordered array, all of them substitutional, with no pairs, clusters or compensating defects. It doesn't show whether so much can be dissolved, or how much of it would be active in a real sample. In particular, one neutral dopant can't form a negative DX centre by taking another's electron.", "formula": "Si15C16Se", "nearest_dopants_apart_ang": 6.2, "vectors_ang": [[6.156, 0.0, 0.0], [-3.078, 5.331, 0.0], [0.0, 0.0, 10.077]]}, "structure": {"method": "r²SCAN in VASP 6.6.1 (our patched build), on a k-mesh of 4×4×4, shifted off Γ, with our own optimiser. PBEsol first relaxed 12 starts with no symmetry in a cell of 72 atoms: the dopant on each of the 2 distinct sites, and on the best one or two, with its neighbours moved out or in, with a bond broken in either of two ways, and shaken. r²SCAN then relaxed the lowest few there, each with the symmetry that it nearly had, and the best once more with no symmetry and a bond stretched. The lowest, and up to three others that might be lower at this concentration, were then relaxed in this cell. A form with less symmetry is taken only if it's lower by about 0.03 eV. In r²SCAN, a dopant whose valence differs from the replaced atom's began with a moment, and unless one is given lost it, or was lower without it. A hybrid's own relaxation, which wasn't run, might trap a carrier that this leaves free. This form came from a start that we added for this case, in this cell. ", "known_error": "The search can miss a lower form for a dopant with two or more spare electrons. ", "site": "Si 2a, beside 4 C (quasi-cubic)", "point_group": "m", "keeps_the_site's_symmetry": false, "dopant's_move_ang": 0.17, "bonds_ang": ["C 1.940", "C 1.974", "C 1.974", "C 2.445"], "the_replaced_atom's_bonds_ang": ["C 1.883", "C 1.883", "C 1.883", "C 1.889"], "atoms_near_the_dopant_ang": ["Se 0.000 0.000 0.000", "C -0.189 -0.109 1.928", "C -0.083 -1.827 -0.742", "C -1.624 0.842 -0.742", "C 1.939 1.119 -0.984", "Si 1.419 -0.973 2.431", "Si -0.133 1.716 2.431", "Si 3.023 -0.045 -0.147", "Si 1.472 2.641 -0.147"], "other_forms": [{"energy_over_it_eV": 0.15, "site": "Si 2a, beside 4 C (quasi-cubic)", "point_group": "3m", "keeps_the_site's_symmetry": true, "dopant's_move_ang": 0.06, "bonds_ang": ["C 1.985", "C 2.082", "C 2.082", "C 2.082"]}, {"energy_over_it_eV": 0.34, "site": "Si 2b, beside 4 C (hexagonal)", "point_group": "3m", "keeps_the_site's_symmetry": true, "dopant's_move_ang": 0.06, "bonds_ang": ["C 2.026", "C 2.026", "C 2.026", "C 2.229"]}], "notes": ["Another site or form lies close, and the other methods might prefer it."]}, "lattice_strain": {"method": "r²SCAN in VASP 6.6.1 (our patched build): the doped cell's stress, less the undoped cell's and corrected for the plane waves' cutoff and the forces left on its atoms, over the host's stiffness. This is the strain that would free the cell, to first order, averaged over the dopant's orientations. It includes the free carriers' own effect. The bands below are at the undoped lattice, and the gap's further change is the undoped host's under this strain, in r²SCAN.", "known_error": "Against measured lattices, for 17 dopants in Si, Ge, diamond, GaAs, GaSb and two oxides, the median error in the strain over the dopants' density was 0.25 Å³, or 9%, with every sign right, which passed our check. In those oxides, Nb's in SrTiO₃ was 1% too large, and Sn's in In₂O₃ 37% too small. It has no layered host.", "mean_linear_strain_percent": 0.789, "by_axis_percent": {"across c": 0.725, "along c": 0.917}, "linear_strain_over_the_dopants'_density_ang3": 2.61, "gap's_further_change_eV": -0.023}, "bands": {"method": "Each method is a self-consistent run in VASP 6.6.1 (our patched build) on the structure above, with a Gaussian smearing of 0.08 eV and no spin–orbit coupling. Our own script unfolds its orbitals by projecting them on the host's Bloch states. A doped cell's band edge is where most of the weight of the host's edge state has gone, so the dopant's own states may lie in the gap beyond it. Where the dopant splits degenerate states, an edge or valley is the mean of those that fold onto one k-point of the cell. Changes are from the same cell with no dopant, and an edge's own shift is against the mean potential at the cores of the host's atoms beyond the dopant's neighbours. A share on an atom is that of the weight within all the atoms' spheres. Carriers count as free where over half of their orbital (or 35%, if that gives a whole number of them) lies on the host's few states nearest the edge, or nearly all on its nearest dozen, and the edge itself holds some. Two filled orbitals that share one such state evenly count as one. The plane waves reach 430 eV, with the PAW files C_GW, Se_GW and Si_GW. Levels are from the doped cell's valence edge, and their ranges are over the k-points that were run. The dopant's own are the states with over a quarter of their weight on it, within the energies that were looked at. For these levels, an edge that isn't well defined is taken as the undoped cell's, aligned by the potential at the cores, or, in a cell with no free carriers or partly filled band, as its lowest empty level, if that is higher.", "known_error": "Which of a dopant's carriers are bound, and its own levels, weren't checked against measurements, and one dopant in a cell can't be a mixture of charge states. Mo on 6.25% of In₂O₃'s In sites has no free electrons here in HSE06, though measured Mo-doped films have 2 to 5×10²⁰ cm⁻³. In our tests on F in ZnO and Al in Si, a cutoff of 620 eV with finer grids moved the meta-GGAs' change of gap, Fermi level and mass by at most 1%. For Al in 54 atoms of Si, a finer k-mesh moved HSE06's by 3%, 1% and under 1%. The array's shape matters. For 147 dopants in two shapes of cell, scaled to one concentration, r²SCAN's change of gap differed by a median of 0.012 eV (28% of it), and for one in ten by over 0.04 eV, or more than its own size.", "HSE06, a screened hybrid": {"k_mesh": "3×3×3, through Γ", "spin": "It was run without spin.", "outcome": "It gives no free carriers.", "undoped_gap_eV": 3.137, "conduction_edge": {"note": "It isn't well defined, since the dopant spreads its weight over levels that lie well apart.", "split_between": [{"shift_eV": -0.32, "weight_percent": 41}, {"shift_eV": -0.006, "weight_percent": 26}, {"shift_eV": 0.173, "weight_percent": 15}]}, "valence_edge": {"shift_eV": -0.051, "weight_kept_percent": 87, "on_the_dopant_percent": 3.5, "split_between": [{"shift_eV": -0.096, "weight_percent": 44}, {"shift_eV": 0.025, "weight_percent": 39}]}, "gap_between_the_cell's_filled_and_empty_bands_at_the_k_points_run_eV": 0.521, "impurity_bands_in_the_gap": [{"range_at_its_few_k_points_eV": [0.5, 2.34], "on_the_dopant_percent": 28, "on_its_neighbours_percent": 44, "can_hold_electrons": 2}], "energies_looked_at_eV": [-0.9, 6.6], "notes": ["Its k-mesh is too coarse to give a wide band's mean level or filling, and may part one such band into several entries."]}, "r²SCAN, a meta-GGA": {"k_mesh": "6×6×6, shifted off Γ", "spin": "It was run without spin.", "outcome": "It gives no free carriers.", "undoped_gap_eV": 2.605, "conduction_edge": {"note": "It isn't well defined, since the dopant spreads its weight over levels that lie well apart.", "split_between": [{"shift_eV": -0.31, "weight_percent": 41}, {"shift_eV": -0.007, "weight_percent": 25}, {"shift_eV": 0.178, "weight_percent": 14}]}, "valence_edge": {"shift_eV": -0.054, "weight_kept_percent": 86, "on_the_dopant_percent": 3.2, "split_between": [{"shift_eV": -0.097, "weight_percent": 43}, {"shift_eV": 0.022, "weight_percent": 38}]}, "gap_between_the_cell's_filled_and_empty_bands_at_the_k_points_run_eV": 0.14, "impurity_bands_in_the_gap": [{"mean_eV": 1.6, "range_eV": [0.42, 2.21], "filled_percent": 100, "on_the_dopant_percent": 28, "on_its_neighbours_percent": 44, "can_hold_electrons": 2}], "energies_looked_at_eV": [-0.9, 6.0]}, "TASK, a meta-GGA made for band gaps": {"k_mesh": "6×6×6, shifted off Γ", "spin": "It was run without spin.", "outcome": "It gives no free carriers.", "undoped_gap_eV": 2.955, "conduction_edge": {"note": "It isn't well defined, since the dopant spreads its weight over levels that lie well apart.", "split_between": [{"shift_eV": -0.343, "weight_percent": 42}, {"shift_eV": 0.011, "weight_percent": 26}, {"shift_eV": 0.218, "weight_percent": 13}]}, "valence_edge": {"shift_eV": -0.045, "weight_kept_percent": 86, "on_the_dopant_percent": 3.4, "split_between": [{"shift_eV": -0.09, "weight_percent": 44}, {"shift_eV": 0.035, "weight_percent": 38}]}, "gap_between_the_cell's_filled_and_empty_bands_at_the_k_points_run_eV": 0.298, "impurity_bands_in_the_gap": [{"mean_eV": 1.71, "range_eV": [0.46, 2.36], "filled_percent": 100, "on_the_dopant_percent": 29, "on_its_neighbours_percent": 44, "can_hold_electrons": 2}], "dopant's_own_levels": [{"shell": "p", "lies": "in the gap", "mean_eV": 1.85, "range_eV": [1.11, 2.36], "filled_percent": 100, "on_the_dopant_percent": 30}], "energies_looked_at_eV": [-0.9, 6.5]}, "LAK, a meta-GGA made for gaps and bonding": {"k_mesh": "6×6×6, shifted off Γ", "spin": "It was run without spin.", "outcome": "It gives no free carriers.", "undoped_gap_eV": 3.008, "conduction_edge": {"note": "It isn't well defined, since the dopant spreads its weight over levels that lie well apart.", "split_between": [{"shift_eV": -0.364, "weight_percent": 40}, {"shift_eV": -0.023, "weight_percent": 25}, {"shift_eV": 0.178, "weight_percent": 13}]}, "valence_edge": {"shift_eV": -0.038, "weight_kept_percent": 86, "on_the_dopant_percent": 3.8, "split_between": [{"shift_eV": -0.085, "weight_percent": 44}, {"shift_eV": 0.04, "weight_percent": 38}]}, "gap_between_the_cell's_filled_and_empty_bands_at_the_k_points_run_eV": 0.279, "impurity_bands_in_the_gap": [{"mean_eV": 1.78, "range_eV": [0.63, 2.38], "filled_percent": 100, "on_the_dopant_percent": 29, "on_its_neighbours_percent": 44, "can_hold_electrons": 2}], "dopant's_own_levels": [{"shell": "p", "lies": "in the gap", "mean_eV": 1.91, "range_eV": [1.22, 2.38], "filled_percent": 100, "on_the_dopant_percent": 29}], "energies_looked_at_eV": [-0.9, 6.3]}, "agreement": "The methods agree on the number of free carriers."}, "run_times": ["PBEsol relaxation of a doped cell in VASP, 12 runs (72 atoms): 132 to 458 s each on 8 vCPUs (AMD EPYC, Intel Xeon).", "r²SCAN relaxation of a doped cell in VASP, 5 runs (72 atoms): 341 to 1,640 s each on 32 vCPUs (AMD EPYC).", "r²SCAN relaxation of a doped cell in VASP, 2 runs (32 atoms): 386 to 449 s each on 8 vCPUs (AMD EPYC).", "r²SCAN relaxation of a doped cell in VASP (32 atoms): 560 s on 16 vCPUs (AMD EPYC).", "r²SCAN bands of the doped cell in VASP (32 atoms): 394 s on 16 vCPUs (AMD EPYC).", "r²SCAN stress of the doped cell in VASP (32 atoms): 614 s on 16 vCPUs (AMD EPYC).", "r²SCAN stress of the undoped cell in VASP (32 atoms): 356 s on 8 vCPUs (AMD EPYC).", "r²SCAN bands of the undoped cell in VASP (32 atoms): 197 s on 16 vCPUs (AMD EPYC).", "TASK bands of the doped cell in VASP (32 atoms): 363 s on 16 vCPUs (AMD EPYC).", "TASK bands of the undoped cell in VASP (32 atoms): 255 s on 16 vCPUs (AMD EPYC).", "LAK bands of the doped cell in VASP (32 atoms): 482 s on 16 vCPUs (AMD EPYC).", "LAK bands of the undoped cell in VASP (32 atoms): 255 s on 16 vCPUs (AMD EPYC).", "HSE06 bands of the doped cell in VASP (32 atoms): 910 s on 32 vCPUs (AMD EPYC).", "HSE06 bands of the undoped cell in VASP (32 atoms): 1,070 s on 32 vCPUs (Intel Xeon)."]}